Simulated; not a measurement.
{"material": "amorphous C at 3.464 g/cm³", "nominal_atomic_percent": {"C": 100.0}, "how_its_cells_were_made": "Learned potentials (NEPs) cooled 6 melts of about 100 atoms (starting temperature 6200 to 6500 K) at 56 to 910 K/ps, at the stated density. Of several coolings of each, the amorphous one of lowest energy was annealed by the learned potential PET-MAD. The amorphous ones were 6 from NEP89. VASP, in r²SCAN+rVV10 without spin, then relaxed each glass's atoms at 0 K. Springs hindered gas molecules from forming while it was hot. The density is an input. So fast a quench leaves far more dangling bonds than a real film has, and the composition may really crystallise or unmix.", "cell": "Number 1 of 6. One cell's values scatter about the glass's.", "atoms_in_the_cell": {"C": 100}, "structure": {"method": "A learned potential's quench, last relaxed in r²SCAN+rVV10 by our DFT code.", "cubic_cell_side_angstrom": 8.319, "positions_angstrom": {"C": [[2.49, 1.6, 3.79], [7.37, 0.39, 2.37], [4.2, 8.06, 7.24], [5.09, 8.11, 3.76], [2.86, 7.78, 4.76], [3.94, 1.99, 3.9], [3.82, 4.73, 2.79], [2.32, 3.17, 7.86], [4.15, 3.53, 0.94], [6.46, 2.94, 6.47], [8.2, 2.89, 1.2], [3.62, 0.75, 0.99], [4.36, 2.06, 1.21], [4.38, 1.42, 5.32], [3.3, 5.6, 5.62], [2.85, 4.11, 0.59], [8.17, 4.27, 0.3], [5.67, 3.33, 3.85], [1.57, 1.86, 0.12], [5.21, 5.13, 6.83], [1.04, 1.93, 1.56], [2.4, 4.63, 2.03], [4.32, 8.25, 5.01], [5.75, 4.08, 6.01], [1.68, 4.08, 6.77], [6.2, 1.86, 4.26], [6.27, 2.91, 7.99], [0.24, 5.71, 0.99], [3.65, 6.37, 0.43], [6.54, 0.95, 1.28], [8.15, 5.46, 6.43], [4.34, 3.86, 6.39], [3.73, 2.78, 7.19], [3.08, 5.31, 8.07], [0.44, 0.39, 1.89], [2.07, 1.98, 5.26], [7.53, 1.22, 3.72], [0.91, 6.45, 2.97], [1.32, 4.25, 4.29], [0.06, 0.16, 4.45], [4.7, 6.1, 5.84], [2.49, 0.74, 8.29], [6.18, 4.33, 1.82], [5.55, 7.03, 1.74], [4.4, 7.32, 2.71], [2.09, 3.56, 5.39], [6.03, 4.53, 4.63], [0.04, 2.47, 3.55], [7.31, 1.95, 0.39], [7.68, 3.25, 2.51], [5.89, 5.59, 8.08], [8.18, 1.37, 6.52], [0.43, 8.15, 0.45], [2.02, 8.12, 6.04], [6.21, 3.07, 2.49], [2.55, 7.03, 1.18], [4.97, 7.51, 6.15], [7.38, 4.74, 2.79], [7.39, 7.26, 5.0], [2.38, 0.13, 3.46], [4.0, 6.02, 3.51], [5.9, 8.01, 0.62], [4.64, 0.08, 0.13], [7.92, 6.02, 2.35], [1.63, 6.99, 7.0], [4.94, 5.92, 0.92], [6.83, 7.09, 2.58], [2.99, 0.51, 6.94], [5.89, 1.7, 5.71], [6.66, 4.33, 0.34], [8.16, 5.88, 5.03], [0.31, 6.5, 7.14], [6.62, 7.01, 7.94], [1.27, 5.78, 4.26], [8.27, 3.49, 4.69], [6.26, 7.09, 3.99], [0.17, 1.24, 7.97], [2.4, 5.5, 6.86], [4.79, 4.66, 1.69], [2.76, 6.32, 4.51], [3.49, 4.11, 5.24], [1.8, 7.75, 0.11], [8.06, 6.85, 0.07], [0.99, 7.99, 3.19], [3.21, 8.04, 2.15], [3.3, 1.72, 6.22], [5.17, 1.24, 3.35], [6.76, 0.76, 6.42], [1.7, 3.8, 2.97], [4.78, 2.66, 8.25], [0.94, 0.82, 5.59], [0.19, 4.14, 7.05], [4.14, 3.52, 3.88], [5.3, 5.88, 4.42], [1.67, 5.95, 1.76], [7.42, 4.71, 4.32], [1.51, 2.39, 2.91], [7.93, 2.96, 6.18], [5.55, 1.78, 2.02], [6.51, 7.66, 6.4]]}}, "density": {"method": "It's an input.", "g_per_cm3": 3.46}, "pressure": {"method": "The static pressure at that density, in r²SCAN+rVV10 by our DFT code.", "known_error": "It was within 1.5 GPa of VASP's in 19 films. It depends on the quench, and isn't a prediction of a deposited film's stress.", "caution": "Some of these results are doubtful; see the notes after them.", "gpa": 19.7, "notes_on_the_results": {"caution": ["At this density the quenched network is strongly compressed, so the values below aren't those of a film that is free of stress."]}}, "thermal_conductivity": {"method": "Calculated by the harmonic theory of Allen and Feldman, in r²SCAN+rVV10 without spin, by our plane-wave PAW DFT code. That relaxed the cell's atoms again at its volume, to 0.003 eV/Å, and found its force constants by perturbation theory, at 500 eV and the k-point (¼, ¼, ¼). They were interpolated to 4×4×4 wavevectors. The long-ranged forces of the Born charges are left out in this cell, where the filled and empty levels at that k-point, which may be a defect's, lie within 0.5 eV, and the levels there are smeared by 0.05 eV. A mode's diffusivity sums its couplings to the others by the heat flux, and we gave that sum's delta function a Gaussian's standard deviation of 3.2 meV, which is four spacings of the lower half of the modes. The modes have Bose–Einstein statistics, and the structure is frozen at every temperature. Anharmonicity, the long free paths of sound waves, any electrons' heat and a film's interfaces are left out.", "known_error": "It failed its check, and can read far too low. For 17 films of silicon nitride, silicon and carbon at room temperature, it gave a median 0.7 of the measured value, and 0.4 to 1.0 for eight in ten. It told them apart no better than one constant does. Hydrogenated silicon came out at a third of the measured value, and a bulk diamond-like carbon at under a tenth. Three carbon films read 0.8 to 1.5 at room temperature, and 0.4 to 0.9 at 100 K.", "cautions": ["Some of these results are doubtful; see the notes after them."], "at_300_k_w_per_m_k": 2.84, "along_x_y_and_z_at_300_k_w_per_m_k": [2.78, 2.96, 2.79], "by_temperature_w_per_m_k": {"100 K": 0.503, "150 K": 1.1, "200 K": 1.73, "250 K": 2.32, "300 K": 2.84, "400 K": 3.64, "500 K": 4.18, "600 K": 4.54}, "notes_on_the_results": {"cautions": ["In this cell, halving or doubling the Gaussian changes the value at 300 K by 28%.", "In this cell, halving or doubling the Gaussian changes the value at 100 K by 64%."]}}, "run_times": ["r²SCAN+rVV10 relaxation, perturbation theory and Allen–Feldman sums in our DFT code (100 atoms): 258 s on 16 vCPUs (AMD EPYC)."]}